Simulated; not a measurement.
{"formula": "HfWAl6", "space_group": "P4/mmm", "property": "electric field gradients and quadrupole couplings", "method": {"name": "r²SCAN", "program": "dft", "known_error": "In our tests on 74 crystals, 83 quadrupole couplings of various elements lay typically 10% from the measured ones, and within 25% four times in five, though small ones can be far off."}, "notes": ["The gradients are for atoms at rest. Vzz is the tensor's principal value of largest size. A coupling is the size of eQVzz/h, for the isotope's tabulated quadrupole moment Q (Stone, IAEA, INDC(NDS)-0833, 2021). A site's number counts its element's sites in the structure's order.", "Spin–orbit coupling is left out, which can move the gradients at and beside Hf and W. In our tests it moved some heavy elements' by next to nothing, and Bi's in Bi₂Se₃ by over half.", "We haven't compared a gradient at W with measurement, so the known error doesn't cover it."], "caution": "Some of these results are doubtful; see the notes after them.", "values": {"sites": {"Hf": {"Vzz_1e21_V_per_m2": -10.6, "asymmetry": 0.0, "isotope": "177Hf", "quadrupole_coupling_size_MHz": 863, "highest_NQR_line_MHz": 185}, "W": {"Vzz_1e21_V_per_m2": -33.4, "asymmetry": 0.0}, "Al1": {"Vzz_1e21_V_per_m2": 3.64, "asymmetry": 0.0, "Vzz_axis": "along c", "isotope": "27Al", "quadrupole_coupling_size_MHz": 12.9, "highest_NQR_line_MHz": 3.87}, "Al2": {"Vzz_1e21_V_per_m2": 4.11, "asymmetry": 0.0, "Vzz_axis": "along c", "isotope": "27Al", "quadrupole_coupling_size_MHz": 14.6, "highest_NQR_line_MHz": 4.37}, "Al3": {"Vzz_1e21_V_per_m2": -0.98, "asymmetry": 0.45, "Vzz_axis": "along c", "isotope": "27Al", "quadrupole_coupling_size_MHz": 3.46, "highest_NQR_line_MHz": 1.0}}}, "structure": {"cell": {"a": 3.85, "c": 8.523}, "sites": [["Hf", "1a", 0, 0, 0], ["W", "1d", 0.5, 0.5, 0.5], ["Al", "1b", 0, 0, 0.5], ["Al", "1c", 0.5, 0.5, 0], ["Al", "4i", 0, 0.5, 0.2556]], "relaxed_in": "r²SCAN", "starting_structure": "a guess, made by putting other elements into a structure that a learned potential had relaxed, and scaling its cell"}, "ground_state": {"method": "r²SCAN", "program": "dft", "energy_above_hull_meV_per_atom": 22, "magnetic_order": "none"}, "notes_on_the_results": {"notes": ["By Löwdin's projections, Al1's p orbital along the axis of Vzz holds 0.55 electrons, and the two across it 0.74 each on average; Al2's p orbital along the axis of Vzz holds 0.54 electrons, and the two across it 0.76 each on average; Al3's p orbital along the axis of Vzz holds 0.80 electrons, and the two across it 0.72 each on average. These counts move charge from anions to cations, so they compare only between sites with like neighbours, and to about 0.03 electron. In our tests such counts followed large changes of a gradient, but not always those of about 10%.", "At Hf and W, a coarser mesh of k-points may change the gradient by up to a quarter, or by 0.04 × 10²¹ V/m² where it is small."]}, "run_times": {"this_property": ["r²SCAN single point with electric field gradients (8 atoms, 3,072 k-points): 10 s on 16 vCPUs (AMD EPYC).", "r²SCAN single point with electric field gradients (8 atoms, 1,440 k-points): 18 s on 4 vCPUs (AMD EPYC).", "r²SCAN single point (8 atoms, 648 k-points): 13 s on 4 vCPUs (AMD EPYC).", "Together these used 4.7 vCPU-minutes."]}}